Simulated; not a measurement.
{"formula": "Cu2Au5Al2", "space_group": "P1", "property": "plasma frequency and Fermi velocity", "method": {"name": "r²SCAN", "program": "The DFT code and BoltzTraP2 26.3.1", "known_error": "In our tests on 28 metals, its plasma frequencies missed the measured ones by 13% in the median and were mostly too high, most of all in the magnets Fe and FeSn, at 1.7 and 2.6 times the measured."}, "notes": ["BoltzTraP2 interpolated the bands from 8066 irreducible k-points. The sums over the Fermi surface are at 300 K, without spin–orbit coupling. The plasma frequency is Drude's, unscreened. All electrons are taken to have one mean free path λ, which isn't calculated. Correlations that make electrons heavier are left out."], "structure": {"cell": {"a": 5.734, "b": 7.297, "c": 7.507, "alpha": 113.66, "beta": 90.85, "gamma": 101.24}, "sites": [["Cu", "1a", 0, 0, 0], ["Cu", "1a", 0.095, 0.3501, 0.3266], ["Cu", "1a", 0.2291, 0.9324, 0.66], ["Cu", "1a", 0.5679, 0.2545, 0.6725], ["Au", "1a", 0.2388, 0.0268, 0.3438], ["Au", "1a", 0.3053, 0.3153, 0.966], ["Au", "1a", 0.3821, 0.5672, 0.6677], ["Au", "1a", 0.3956, 0.6769, 0.3275], ["Au", "1a", 0.4605, 0.9702, 0.9862], ["Au", "1a", 0.7159, 0.6774, 0.015], ["Au", "1a", 0.7438, 0.9393, 0.6688], ["Au", "1a", 0.749, 0.0613, 0.3407], ["Au", "1a", 0.8193, 0.3269, 0.0287], ["Au", "1a", 0.8865, 0.5744, 0.6377], ["Al", "1a", 0.0494, 0.2515, 0.6544], ["Al", "1a", 0.1661, 0.6576, -0.003], ["Al", "1a", 0.5496, 0.3477, 0.3196], ["Al", "1a", 0.9187, 0.6975, 0.3478]], "relaxed_in": "r²SCAN", "starting_structure": "a calculated one from the Alexandria database"}, "values": {"plasma_frequency_eV": 5.34, "rms_fermi_velocity_1e5_m_per_s": 8.07, "resistivity_times_mean_free_path_1e-16_ohm_m2": 14.8, "lowest_plasma_frequency_eV": 4.85, "highest_plasma_frequency_eV": 5.8, "resistivity_times_mean_free_path_along_best_axis_1e-16_ohm_m2": 12.9, "resistivity_times_mean_free_path_along_worst_axis_1e-16_ohm_m2": 17.8}, "ground_state": {"method": "r²SCAN", "program": "dft", "energy_above_hull_meV_per_atom": 39, "magnetic_order": "none"}, "notes_on_the_results": {"notes": ["The plasma frequency is 5.80 eV at 15° from [111], 5.34 at 12° from [10−1] and 4.85 at 6° from [1−11], with a root mean square of 5.34. On their own k-mesh, these sums have 0.26 states per eV and atom at the Fermi level.", "The resistivity times λ is 12.9 × 10⁻¹⁶ Ω m² at 25° from [111], 14.4 at 21° from [1−1−1] and 17.8 at 6° from [1−11], with a harmonic mean of 14.8."]}, "run_times": {"this_property": ["r²SCAN single point with band energies, 25 runs (18 atoms, 175 k-points): from 37 s (bands at 148 k-points) to 4.8 min (bands at 672 k-points) on 16 vCPUs, summing to 65 min.", "BoltzTraP2, band interpolation and Boltzmann transport, 4 runs (18 atoms): from 6 s (7 bands, 148 irreducible k-points) to 51 s (8 bands, 2,933 irreducible k-points) on 4 vCPUs (AMD EPYC), summing to 72 s.", "BoltzTraP2, band interpolation and Boltzmann transport (18 atoms, 8 bands, 8,066 irreducible k-points): 3.0 min on 32 vCPUs (AMD EPYC).", "Together these used 19 vCPU-hours."]}}